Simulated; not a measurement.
{"subject": "Segregation of H to the coincidence interface of Cu(111) with Ta-terminated WC-type TaN(0001)", "series": ["Guests at the coincidence interface of Cu(111) with Ta-terminated WC-type TaN(0001), in which the guest changes", "H at the interfaces of Cu (fcc), in which the other material or the faces that meet changes"], "method": "Plane-wave PAW r²SCAN, at a cutoff of 510 eV, with no spin–orbit coupling, zero-point energy or entropy. The periodic cell has 147 sites and one guest for every 0.66 nm² of the interface, 8.8 Å from its images. Its size is fixed, and its second interface, whose atoms are held, is 14.7 Å away across the Cu. The learned potential PET-MAD proposed forms at the interface from 48 starts. r²SCAN relaxed 6 of those forms, mostly the likeliest to be lowest. The perfect crystal, in a cell of 108 sites, was searched likewise. The starts had the guest both on sites and in holes, and an atom that it replaces goes to the perfect crystal. A guest beside a vacancy wasn't tried, and a large one may lie lower there. Nor was it tried on the sites of the TaN or inside that, where it may lie lower. Relaxations ran to 0.015 eV/Å, looser than the program's default, on 6 k-points with a Gaussian smearing of 0.25 eV. Each energy is a single point on 33 k-points, at a smearing of 0.15 eV, with a search for lower electronic states, extrapolated to no smearing. In those the program solves a few k-points and interpolates to the rest, which isn't its default, and the search's trials take a coarser mesh. The other cells' meshes are about as dense. The other methods are such single points on r²SCAN's lowest structures, scaled to their own volume of Cu: PBEsol (480 eV, lengths × 0.9964) and RPBE (480 eV, lengths × 1.0269). Neighbours are an element's atoms up to 1.25 times as far as its nearest. A segregation energy is a form's energy less that of the guest's lowest form in the perfect crystal, so a negative one means that the interface binds it. Whether the guest would dissolve or precipitate isn't tested.", "known_errors": "In our tests on 6 cases at interfaces, twice the area moved the lowest segregation energy by 0.04 eV on average (8% of the mean size, and at most 0.11 eV), and the change in the work of separation by 0.07 eV on average (8% of the mean size, and at most 0.18 eV). Harder searches on other potentials found a form over 0.05 eV lower, in the bulk or at the interface, in none of 20 random cases, and on the faces in 4 of 20. None of those tests had a compound wire or SiO2. ", "lab_check": "Too few measurements could be compared to pass or fail our segregation energies at interfaces. Against the only one, a loosely measured enthalpy at Al's interface with Al₂O₃, r²SCAN bound the guest too weakly, by 57% of the measured size.", "clean_interface": {"method": "r²SCAN", "surface_cells_of_wire_and_partner": [4, 3], "angle_between_their_shortest_lattice_vectors_deg": 30.0, "wire_strain_percent": 0, "partner_principal_strains_percent": [-0.6, -0.6], "wire_thickness_A": 14.7, "partner_thickness_A": 11.0, "wire_atoms_in_a_full_layer": 12, "wire_atoms_added_at_the_interface": 0, "wires_outer_layers": [{"atoms": 12, "spacing_from_the_partners_first_layer_A": 2.31}], "pairs_across_the_interface": {"Cu-N": {"shortest_A": 3.84}, "Cu-Ta": {"shortest_A": 2.54, "within_3.62_A": {"pairs_per_nm2": 54.2, "mean_A": 2.9}}}, "work_of_separation_J_m2": 3.86, "work_of_parting_one_layer_within_the_wire_J_m2": 3.1, "found_by": "learned potentials' searches over translations and the number of the wire's atoms, with the lowest forms relaxed in r²SCAN. The orientation and termination were chosen, and the interface was kept sharp."}, "in_the_perfect_crystal": [{"form": "interstitial", "r²SCAN": {"nearest_site_of_the_clean_cell_A": 1.79, "guest_to_neighbours_A": {"Cu": [1.83, 1.83, 1.83, 1.83, 1.83, 1.83]}, "guest_Voronoi_volume_A3": 6.1, "largest_move_of_the_host_A": 0.04, "guest_Bader_charge_e": -0.28}}, {"form": "interstitial", "r²SCAN": {"nearest_site_of_the_clean_cell_A": 1.55, "guest_to_neighbours_A": {"Cu": [1.64, 1.64, 1.64, 1.64]}, "guest_Voronoi_volume_A3": 7.0, "largest_move_of_the_host_A": 0.09, "guest_Bader_charge_e": -0.3, "above_the_lowest_eV": 0.21}}], "at_the_interface": [{"form": "interstitial, 0.3 Å from the plane, towards the TaN", "such_places_per_nm2": 4.52, "r²SCAN": {"nearest_site_of_the_clean_cell_A": 1.91, "guest_to_neighbours_A": {"Ta": [1.94, 1.94, 1.94], "Cu": [2.12, 2.13, 2.13]}, "guest_Voronoi_volume_A3": 8.7, "largest_move_of_the_host_A": 0.07, "guest_Bader_charge_e": -0.63, "segregation_energy_eV": -0.62}}, {"form": "interstitial, 0.3 Å from the plane, towards the TaN", "such_places_per_nm2": 4.52, "r²SCAN": {"nearest_site_of_the_clean_cell_A": 1.9, "guest_to_neighbours_A": {"Ta": [1.94, 1.94, 1.94], "Cu": [2.13, 2.13, 2.14]}, "guest_Voronoi_volume_A3": 8.7, "largest_move_of_the_host_A": 0.08, "guest_Bader_charge_e": -0.63, "segregation_energy_eV": -0.6}}, {"form": "interstitial, 0.2 Å from the plane, towards the TaN", "such_places_per_nm2": 13.55, "r²SCAN": {"nearest_site_of_the_clean_cell_A": 1.49, "guest_to_neighbours_A": {"Cu": [1.75, 2.08], "Ta": [1.97, 1.98, 1.98]}, "guest_Voronoi_volume_A3": 8.5, "largest_move_of_the_host_A": 0.27, "guest_Bader_charge_e": -0.53, "segregation_energy_eV": -0.4}}, {"form": "interstitial, 0.4 Å from the plane, towards the TaN", "such_places_per_nm2": 4.52, "r²SCAN": {"nearest_site_of_the_clean_cell_A": 1.48, "guest_to_neighbours_A": {"Cu": [1.69], "Ta": [1.89, 1.89, 1.89]}, "guest_Voronoi_volume_A3": 8.9, "largest_move_of_the_host_A": 0.2, "guest_Bader_charge_e": -0.67, "segregation_energy_eV": -0.39}}, {"form": "interstitial, 2.2 Å from the plane", "such_places_per_nm2": 13.55, "r²SCAN": {"nearest_site_of_the_clean_cell_A": 1.65, "guest_to_neighbours_A": {"Cu": [1.77, 1.78, 1.82, 1.85, 1.86, 1.95]}, "guest_Voronoi_volume_A3": 6.2, "largest_move_of_the_host_A": 0.12, "guest_Bader_charge_e": -0.28, "segregation_energy_eV": -0.04}}, {"form": "in place of Cu, 0.2 Å from the plane, towards the TaN", "such_places_per_nm2": 4.52, "r²SCAN": {"site_without_the_guest": {"neighbours": "9 Cu at a mean 2.54 Å and 3 Ta at a mean 2.82 Å", "Voronoi_volume_A3": 12.3}, "guest_off_that_site_A": 1.31, "guest_to_neighbours_A": {"Ta": [1.95, 1.95, 1.95], "Cu": [2.4, 2.4, 2.4]}, "guest_Voronoi_volume_A3": 10.2, "largest_move_of_the_host_A": 0.33, "guest_Bader_charge_e": -0.61, "segregation_energy_eV": -0.04}}], "lowest_form": {"segregation_energy_eV": {"r²SCAN": -0.62, "PBEsol": -0.56, "RPBE": -0.65}, "agreement": "The methods agree on the sign. In r²SCAN, PBEsol and RPBE the interface binds the guest. They span 0.09 eV, or 14% of the largest."}, "cohesion": {"method": "The cell is parted between its two materials by 13 Å of vacuum, with a dipole correction, and relaxed. The change in the work of separation is the guest's energy on the faces less that in its lowest form at the interface (Rice and Wang's measure), so a positive one strengthens it and a negative one embrittles it. This is ideal brittle parting, with no plasticity, and it matters only as far as the guest gathers there. r²SCAN relaxed 5 of the potential's forms on the faces. The two materials stay joined at the cell's second interface.", "lab_check": "This sort missed its lab check, of the sign of a guest's effect on adhesion. With the guest in the lowest form that counted on either face, r²SCAN (in some cases r²SCAN+rVV10) had the right sign in 12 of 13 cases where it lowers a measured adhesion, and in 6 of 11 where it raises one (3 of 11 before we found values on oxides' faces unsound, and stopped counting them). With the guest kept on the wire's face those were 9 of 13 and 9 of 11. Most of the measurements are loose, and a bare face can be far more reactive than a real one.", "doubts": ["Some of these results are doubtful; see the notes after them."], "with_the_guest_on_the_face_of_the_wire": {"form": "added, 1.0 Å beyond the outermost plane of the face of Cu", "r²SCAN": {"guest_to_neighbours_A": {"Cu": [1.73, 1.73, 1.73]}, "largest_move_of_the_host_A": 0.06, "guest_Bader_charge_e": -0.3, "change_in_work_function_eV": -0.02, "segregation_energy_eV": -0.77}, "change_in_work_of_separation_eV_per_guest": {"r²SCAN": -0.15, "PBEsol": -0.12, "RPBE": 0.0}, "at_this_coverage": {"r²SCAN": {"J_m2": -0.04, "percent_of_the_clean_work": -0.9}}, "agreement": "In r²SCAN and PBEsol it lowers the work of this parting, which isn't the easiest. In RPBE the value is within 0.05 eV of zero. They span 0.15 eV, or 100% of the largest."}, "with_the_guest_on_the_face_of_the_other_material": {"form": "added, 1.1 Å beyond the outermost plane of the face of TaN", "r²SCAN": {"guest_to_neighbours_A": {"Ta": [1.99, 1.99, 1.99]}, "largest_move_of_the_host_A": 0.02, "guest_Bader_charge_e": -0.67, "change_in_work_function_eV": -0.01, "segregation_energy_eV": -1.88}, "change_in_work_of_separation_eV_per_guest": {"r²SCAN": -1.26, "PBEsol": -1.15, "RPBE": -1.13}, "at_this_coverage": {"r²SCAN": {"J_m2": -0.3, "percent_of_the_clean_work": -7.9}}, "agreement": "The methods agree on the sign. In r²SCAN, PBEsol and RPBE it lowers the work of separation of the interface. They span 0.13 eV, or 10% of the largest."}, "notes_on_the_results": {"doubts": ["In r²SCAN, on the faces, the cell without the guest is magnetic, which may be an artefact.", "The clean Cu parts more easily within itself, so this isn't where the joint would break, and its own atoms may also gain by staying on the other face."]}}, "structure": {"about": "The lowest form at the interface, relaxed in r²SCAN, in Å, from the guest outwards. The interface is normal to z.", "cell": [[7.585, 4.379, 0.0], [-7.585, 4.379, 0.0], [0.0, 0.0, 25.724]], "atoms": "H 0.00 0.00 0.00; Ta -1.73 -0.02 0.88; Ta 0.85 1.51 0.88; Ta 0.88 -1.49 0.88; Cu -1.22 0.89 -1.49; Cu 1.40 0.61 -1.49; Cu -0.16 -1.52 -1.49; N -0.84 -1.46 2.34; N -0.84 1.46 2.34; N 1.68 0.00 2.34; Cu 0.01 2.90 -1.41; Cu -2.52 -1.45 -1.41; Cu 2.52 -1.46 -1.41; Ta -1.66 2.92 0.87; Ta -1.70 -2.90 0.87; Ta 3.36 -0.02 0.87; Cu 0.05 1.46 -3.53; Cu -1.28 -0.70 -3.53; Cu 1.25 -0.77 -3.53; Cu -3.71 0.58 -1.45; Cu 2.37 2.92 -1.45; Cu 1.36 -3.52 -1.45; N -3.37 0.01 2.34; N 1.69 2.92 2.34; N 1.68 -2.93 2.34; Ta -1.68 0.00 3.77; Ta 0.84 1.46 3.77; Ta 0.84 -1.46 3.77; Cu 3.90 0.89 -1.44; Ta -4.19 -1.46 0.87; Ta -4.23 1.48 0.87; Cu -2.54 1.46 -3.53; Cu 2.54 1.46 -3.53; Cu 0.00 -2.94 -3.53; N 4.21 1.45 2.34; N 4.22 -1.46 2.34; Ta -1.68 2.92 3.76; Ta -1.68 -2.92 3.76; Ta 3.37 0.00 3.76; Cu -1.28 3.60 -3.52; Cu -2.48 -2.92 -3.52; Cu 3.77 -0.70 -3.52; Cu -3.80 -0.77 -3.53; Cu 4.87 -1.46 -1.44; N -0.84 1.46 5.21; N -0.84 -1.46 5.21; N 1.69 0.00 5.21; Cu 0.00 0.00 -5.59; Ta -4.21 1.46 3.76; Ta -4.21 -1.46 3.76; Cu -1.26 2.18 -5.59; Cu -1.25 -2.19 -5.59; Cu 2.52 0.00 -5.59; Cu -2.53 0.00 -5.59; Cu 1.27 2.19 -5.59; Cu 1.27 -2.20 -5.59; N -3.37 0.00 5.21; N 1.69 2.92 5.21; N 1.69 -2.92 5.21; Cu -5.01 1.46 -3.53; Cu 6.42 0.55 -1.44; Ta -6.75 -0.02 0.87; N 4.21 1.46 5.21; N 4.22 -1.46 5.21; Ta -1.68 0.00 6.66; Ta 0.84 1.46 6.66; Ta 0.84 -1.46 6.66; Cu -0.01 4.37 -5.59; Cu 3.80 -2.18 -5.60; Cu 3.80 2.18 -5.60; N 6.74 0.01 2.34; Cu -6.34 -0.71 -3.53; Ta -1.68 2.92 6.66; Ta -1.68 -2.92 6.66; Ta 3.37 0.00 6.66; Cu 5.06 0.00 -5.58; Cu -5.05 0.00 -5.59; Ta -6.74 0.00 3.76; Cu -1.26 0.72 -7.66; Cu 1.27 0.73 -7.66; Cu 0.01 -1.46 -7.66; Ta -4.21 1.46 6.66; Ta -4.21 -1.46 6.66; Cu 0.00 2.91 -7.66; Cu -2.52 -1.46 -7.66; Cu 2.53 -1.46 -7.66; N -0.84 1.45 8.08; N -0.84 -1.46 8.08; N 1.68 0.00 8.08; N 6.74 0.00 5.21; Cu -2.52 2.92 -7.65; Cu 3.79 0.72 -7.65; Cu -3.79 0.73 -7.66; Cu 2.53 2.92 -7.66; N -3.37 0.00 8.08; N 1.69 2.92 8.08; N 1.68 -2.92 8.08; N 4.21 1.45 8.08; N 4.22 -1.46 8.08; Ta -6.74 0.00 6.66; Ta -1.70 -0.02 9.55; Ta 0.83 1.48 9.55; Ta 0.87 -1.46 9.55; Cu -0.01 1.46 -9.72; Cu -1.26 -0.74 -9.72; Cu 1.27 -0.73 -9.72; Cu -6.32 0.72 -7.65; Cu 6.32 0.73 -7.65; Ta -1.70 -2.90 9.55; Ta -1.66 2.92 9.55; Ta 3.36 -0.02 9.55; Cu -2.53 1.46 -9.72; Cu 2.53 1.46 -9.72; Cu 0.00 -2.92 -9.72; Cu 1.27 3.64 -9.72; Cu -3.79 -0.73 -9.72; Cu 3.80 -0.74 -9.72; N 6.74 0.00 8.08; Ta -4.19 -1.46 9.55; Ta -4.23 1.48 9.55; Cu 5.05 1.46 -9.72; Cu -5.06 1.45 -9.72; Cu 6.33 -0.73 -9.72; Ta -6.75 -0.02 9.55; Cu 0.00 0.00 -11.79; Cu -1.17 0.88 11.87; Cu -0.17 -1.46 11.87; Cu 1.35 0.58 11.87; Cu 1.24 2.16 -11.78; Cu -2.49 -0.01 -11.78; Cu 1.25 -2.15 -11.78; Cu -1.29 -2.22 -11.78; Cu -1.28 2.23 -11.78; Cu 2.57 -0.01 -11.78; Cu -2.53 -1.46 11.83; Cu 0.00 2.92 11.83; Cu 2.53 -1.46 11.83; Cu -3.71 0.58 11.87; Cu 1.36 -3.50 11.87; Cu 2.36 2.92 11.87; Cu 3.88 0.88 11.87; Cu -3.81 -2.15 -11.78; Cu -3.82 2.16 -11.78; Cu 5.06 0.00 -11.79; Cu -5.05 0.00 -11.79; Cu 4.89 -1.46 11.87; Cu 6.41 0.58 11.87; Cu -7.54 -0.01 -11.78"}, "run_times": ["relaxations with the learned potential PET-MAD, which propose the guest's sites, 3 runs (108 to 147 atoms): 102 to 363 s each on 16 vCPUs (AMD EPYC).", "r²SCAN relaxation, 4 runs (108 to 109 atoms): 88 to 108 s each on 8 vCPUs (AMD EPYC).", "r²SCAN single point, with a search for lower electronic states, in the DFT code, 12 runs (108 to 148 atoms): 36 to 227 s each on one H200.", "r²SCAN single point, with a search for lower electronic states, in the DFT code, 2 runs (109 atoms): 390 to 593 s each on 16 vCPUs (AMD EPYC, Intel Xeon).", "PBEsol stresses of the perfect crystal, for its lattice, in the DFT code (1 atoms): 4 s on 16 vCPUs (AMD EPYC).", "PBEsol single point, with a search for lower electronic states, in the DFT code, 5 runs (108 to 148 atoms): 22 to 85 s each on one H200.", "RPBE stresses of the perfect crystal, for its lattice, in the DFT code (1 atoms): 5 s on 16 vCPUs (AMD EPYC).", "RPBE single point, with a search for lower electronic states, in the DFT code, 4 runs (109 to 148 atoms): 28 to 85 s each on one H200.", "RPBE single point, with a search for lower electronic states, in the DFT code (108 atoms): 30 s on one H100.", "r²SCAN relaxation, in which at least one calculation stopped for want of memory, 8 runs: 510 to 959 s each on 8 vCPUs (AMD EPYC, Intel Xeon).", "r²SCAN relaxation, 11 runs (147 to 148 atoms): 336 to 898 s each on 16 vCPUs (AMD EPYC, Intel Xeon).", "r²SCAN relaxation, 4 runs (147 to 148 atoms): 16 to 21 s each on one H200.", "PBEsol single point, with a search for lower electronic states, in the DFT code, 2 runs (147 to 148 atoms): 542 to 863 s each on 16 vCPUs (AMD EPYC).", "RPBE single point, with a search for lower electronic states, in the DFT code, 2 runs (147 to 148 atoms): 888 to 950 s each on 16 vCPUs (AMD EPYC).", "r²SCAN single point, with a search for lower electronic states, in the DFT code, in which at least one calculation stopped for want of memory (147 atoms): 4,611 s on 16 vCPUs (AMD EPYC)."]}